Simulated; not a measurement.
{"formula": "NaTbSnCl6", "space_group": "P-31c", "property": "band gap", "method": {"name": "HSE06, without phonons or spin–orbit coupling, but for the values that name the coupling", "program": "our DFT code"}, "notes": ["Real 4f levels can lie within the gap, and absorb light below it.", "The remaining notes are on the crystal's structure and ground state.", "Tb is calculated as trivalent, with its 4f electrons held in the core, so their moment and levels are left out. Its PAW file is pslibrary's, regenerated with an added f projector that was set by agreement with VASP.", "The ground state's values with spin–orbit coupling are our DFT code's without it, plus the changes that VASP finds in r²SCAN, since our DFT code can't add it with our PAW files that hold 4f electrons in the core."], "structure": {"cell": {"a": 6.878, "c": 12.128}, "sites": [["Na", "2c", "1/3", "2/3", 0.25], ["Tb", "2d", "2/3", "1/3", 0.25], ["Sn", "2b", 0, 0, 0], ["Cl", "12i", 0.0108, 0.3529, 0.6267]], "relaxed_in": "r²SCAN+rVV10", "starting_structure": "a calculated one from the Alexandria database"}, "values": {"band_gap_eV": 4.11, "gap_type": "indirect", "valence_top_at": "Γ", "conduction_bottom_at": "M", "least_direct_gap_eV": 4.38, "least_direct_gap_at": "Γ", "band_gap_with_spin_orbit_eV": 4.04, "least_direct_gap_with_spin_orbit_eV": 4.16}, "ground_state": {"method": "r²SCAN+rVV10", "program": "our DFT code", "energy_above_hull_meV_per_atom": 40, "band_gap_eV": 3.49, "band_gap_with_spin_orbit_eV": 3.41, "magnetic_order_without_4f_moments": "none"}, "notes_on_the_results": {"notes": ["The gap with spin–orbit coupling is HSE06's, less the 0.07 eV that the coupling takes from the gap in VASP's r²SCAN on this structure. That is only an estimate. The least direct gap with it is estimated in the same way. The coupling can't be added in our DFT code, since our PAW files with 4f electrons in the core are only scalar-relativistic."], "on_the_method": {"known_error": "In our tests on ten ionic halides to which it gave 4 to 6 eV, HSE06 was 1.1 to 2.6 eV narrower than the measured band gap."}}, "run_times": {"this_property": ["Our DFT code, HSE06 single point with band energies (18 atoms, 12 k-points, bands at 4 k-points): 1.9 min on 16 vCPUs (Intel Xeon)."]}}